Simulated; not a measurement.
{"formula": "Rb3Mn2S4", "space_group": "C2/c", "property": "orbital make-up of the electronic states", "method": {"name": "r²SCAN+rVV10, with Löwdin's projections of the states", "program": "our DFT code", "known_error": "In our tests on 61 crystals, our DFT code and VASP agreed within 0.05 eV on a centre and 1 point on a share nine times in ten, but another choice of orbitals often changes a share by 10 to 60% of itself, and typically moves a centre by 0.1 eV, or by 0.3 for an early metal's d and 0.7 for a metal's p."}, "notes": ["Our DFT code projects the states on free atoms' orbitals, made orthogonal by Löwdin's method, and our own script averages over energy, so counts and shares are approximate.", "A shell's centre is the mean energy of the middle 80% of its filled states, over all its element's atoms, and its marks are the means around their 10% and 90% points. Its count includes its share of the bonds, so a formally empty shell has one too.", "Energies are from the Fermi level, and states are counted down to −12 eV, or −17 for Rb 4p and S 3p. A shell may have gaps between its marks, so its centre is a mean and needn't be a level. Weight in a distant band can pull a mark far out, and the centre too.", "Densities of states are of both spins, and are converged to about 5%, except beside narrow peaks and in dips. Those at the Fermi level are averaged over about 0.1 eV, so beside a steep edge they take in its tail.", "The empty d shell of Rb isn't projected on, though those of Ca, Sr and Ba are. So the other atoms' figures take in part of that weight, and can read up to about a fifth higher than they would beside one of those three.", "The rest of the states lies in shells that aren't named, such as most elements' outer s, or in no orbital, as between the atoms. Most metals' empty p shells aren't projected on, so their neighbours' counts and shares take in part of that weight.", "These states are calculated without spin–orbit coupling, which would split Rb 4p.", "The remaining notes are on the crystal's structure and ground state.", "r²SCAN+rVV10 can give a metal moments that are too large, or that the real one lacks, and can choose the wrong order."], "values": {"filled_shells": {"Rb 4p": {"electrons_per_atom": 6.0, "centre_eV": -10.85, "lower_mark_eV": -11.3, "upper_mark_eV": -10.6}, "Mn 3d": {"electrons_per_atom": 5.3, "centre_eV": -2.67, "lower_mark_eV": -3.9, "upper_mark_eV": -0.6}, "S 3p": {"electrons_per_atom": 5.1, "centre_eV": -2.31, "lower_mark_eV": -3.9, "upper_mark_eV": -0.7}}, "states_at_the_fermi_level_per_eV_per_atom": 0.37, "mean_states_per_eV_per_atom_in_ranges_from_the_fermi_level": {"−1.5 to 0 eV": 0.63, "−0.3 to 0 eV": 0.76, "0 to 0.3 eV": 0.16, "0 to 1.5 eV": 0.075}, "shares_at_the_fermi_level_percent": {"S 3p": 61, "Mn 3d": 35, "the rest": 5}, "states_at_the_fermi_level_per_eV_per_atom_of_its_element": {"Mn 3d": 0.58, "S 3p": 0.5}}, "structure": {"cell": {"a": 14.259, "b": 10.525, "c": 6.673, "beta": 93.55}, "sites": [["Rb", "4e", 0, 0.096, 0.25], ["Rb", "8f", 0.1156, 0.3646, 0.5288], ["Mn", "8f", 0.2138, 0.1244, 0.9403], ["S", "8f", 0.1284, 0.3093, 0.0164], ["S", "8f", 0.1757, 0.063, 0.6083]], "relaxed_in": "r²SCAN+rVV10", "starting_structure": "a calculated one from the Alexandria database"}, "ground_state": {"method": "r²SCAN+rVV10", "program": "our DFT code", "energy_above_hull_meV_per_atom": 32, "magnetic_order": "antiferromagnetic"}, "notes_on_the_results": {"notes": ["Within 1.5 eV of the Fermi level the density of states, per eV and atom and averaged over about 0.1 eV, is highest (0.94) at −0.90 eV. It stays above half of that from −2.73 to −0.78 eV, which reaches beyond those 1.5 eV. Within 1.5 eV of the Fermi level it is lowest (0.000) at +1.40 eV."]}, "run_times": {"this_property": ["Our DFT code, r²SCAN+rVV10 single point with density of states (18 atoms, 150 k-points, 640-point k-mesh for the density of states, spin-polarised): 11 min on 16 vCPUs (Intel Xeon)."]}}